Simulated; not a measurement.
{"formula": "CsOs2O6", "space_group": "Fd-3m", "property": "cell", "units": {"volume": "Å³ per atom", "a": "Å"}, "notes": ["A calculated cell leaves out zero-point and thermal expansion, unless its method names them.", "The starting structure is a calculated one from the Materials Project, with 18 atoms in the primitive cell.", "Each ground state has the lowest of a few collinear magnetic orders, which needn't be the real crystal's.", "A method without structure_from relaxed the crystal itself. Its time sums all of its runs on this crystal, with any search of magnetic orders. A method with structure_from starts from that ground state, whose runs its time leaves out, and so does one with relaxed_again_from, which then relaxes the crystal by its own method. Runs on elements and free atoms, which many crystals share, are mostly left out too. Machines differ, so like runs' times can differ severalfold. K-points are counted before symmetry."], "notes_on_several_methods": [{"methods": ["LAK", "r²SCAN", "r²SCAN+D3", "r²SCAN+D4", "r²SCAN+rVV10", "SCAN"], "note": "The ground state's runs didn't search the filling of the open d or f shell, so a state of lower energy, perhaps with a gap, may have been missed."}], "calculated": {"the local density approximation": [{"method": "LDA", "program": "our DFT code", "values": {"volume": 14.1, "a": 10.05}, "magnetic_order": "none", "vCPU_hours": 0.38, "longest_run": "Our DFT code, LDA single point (36 atoms, 32 k-points, spin-polarised, light settings): 63 s on 4 vCPUs (Intel Xeon)"}], "GGAs": [{"method": "AM05", "program": "VASP 6.6.1", "values": {"volume": 14.54, "a": 10.154}, "magnetic_order": "none"}, {"method": "BLYP", "program": "our DFT code", "values": {"volume": 15.41, "a": 10.353}, "magnetic_order": "none", "vCPU_hours": 0.22, "longest_run": "Our DFT code, BLYP relaxation (18 atoms, 6×6×6 k-mesh, 5 steps): 33 s on 4 vCPUs (Intel Xeon)"}, {"method": "PBE", "program": "our DFT code", "values": {"volume": 14.93, "a": 10.243}, "magnetic_order": "none", "vCPU_hours": 0.17, "longest_run": "Our DFT code, PBE relaxation (18 atoms, 6×6×6 k-mesh, 5 steps): 33 s on 4 vCPUs (Intel Xeon)"}, {"method": "PBEsol", "program": "our DFT code", "values": {"volume": 14.45, "a": 10.134}, "magnetic_order": "none", "vCPU_hours": 0.4, "longest_run": "Our DFT code, PBEsol single point (36 atoms, 32 k-points, spin-polarised, light settings): 69 s on 4 vCPUs (Intel Xeon)"}, {"method": "revPBE", "program": "our DFT code", "values": {"volume": 15.2, "a": 10.305}, "magnetic_order": "none", "vCPU_hours": 0.19, "longest_run": "Our DFT code, revPBE relaxation (18 atoms, 6×6×6 k-mesh, 5 steps): 34 s on 4 vCPUs (Intel Xeon)"}, {"method": "RPBE", "program": "our DFT code", "values": {"volume": 15.29, "a": 10.325}, "magnetic_order": "none", "vCPU_hours": 0.24, "longest_run": "Our DFT code, RPBE relaxation (18 atoms, 6×6×6 k-mesh, 5 steps): 32 s on 4 vCPUs (Intel Xeon)"}], "GGAs with dispersion forces": [{"method": "BEEF-vdW", "program": "VASP 6.6.1", "values": {"volume": 15.12, "a": 10.287}, "magnetic_order": "none"}, {"method": "optB86b-vdW", "program": "VASP 6.6.1", "values": {"volume": 14.67, "a": 10.185}, "magnetic_order": "none"}, {"method": "optB88-vdW", "program": "VASP 6.6.1", "values": {"volume": 14.81, "a": 10.217}, "magnetic_order": "none"}, {"method": "PBE+D3", "program": "our DFT code", "values": {"volume": 14.74, "a": 10.2}, "magnetic_order": "none", "vCPU_hours": 0.28, "longest_run": "Our DFT code, PBE+D3 single point (36 atoms, 32 k-points, spin-polarised, light settings): 57 s on 4 vCPUs (Intel Xeon)"}, {"method": "rev-vdW-DF2", "program": "VASP 6.6.1", "values": {"volume": 14.7, "a": 10.191}, "magnetic_order": "none"}, {"method": "revPBE+D3", "program": "our DFT code", "values": {"volume": 14.84, "a": 10.222}, "magnetic_order": "none", "vCPU_hours": 0.28, "longest_run": "Our DFT code, revPBE+D3 single point (36 atoms, 32 k-points, spin-polarised, light settings): 57 s on 4 vCPUs (Intel Xeon)"}, {"method": "rVV10", "program": "VASP 6.6.1", "values": {"volume": 15.09, "a": 10.281}, "magnetic_order": "none"}, {"method": "vdW-DF-cx", "program": "VASP 6.6.1", "values": {"volume": 14.58, "a": 10.163}, "magnetic_order": "none"}, {"method": "vdW-DF2", "program": "VASP 6.6.1", "values": {"volume": 15.66, "a": 10.408}, "magnetic_order": "none"}, {"method": "vdW-DF3-opt2", "program": "VASP 6.6.1", "values": {"volume": 14.64, "a": 10.178}, "magnetic_order": "none"}], "meta-GGAs": [{"method": "LAK", "program": "VASP 6.6.1", "values": {"volume": 14.91, "a": 10.239}, "magnetic_order": "antiferromagnetic, undecided"}, {"method": "MS2", "program": "VASP 6.6.1", "values": {"volume": 14.52, "a": 10.15}, "magnetic_order": "none"}, {"method": "revTPSS", "program": "VASP 6.6.1", "values": {"volume": 14.76, "a": 10.205}, "magnetic_order": "none"}, {"method": "r²SCAN", "program": "our DFT code", "values": {"volume": 14.55, "a": 10.155}, "magnetic_order": "antiferromagnetic", "vCPU_hours": 1.8, "longest_run": "Our DFT code, r²SCAN single point with band energies (36 atoms, 245 k-points, bands at 66 k-points, spin-polarised): 72 s on 16 vCPUs (AMD EPYC)"}, {"method": "r²SCAN", "program": "VASP 6.6.1", "values": {"volume": 14.57, "a": 10.162}, "magnetic_order": "antiferromagnetic"}, {"method": "r²SCAN+D3", "program": "our DFT code", "values": {"volume": 14.46, "a": 10.134}, "magnetic_order": "antiferromagnetic", "vCPU_hours": 1.6, "longest_run": "Our DFT code, r²SCAN+D3 single point with band energies (36 atoms, 245 k-points, bands at 66 k-points, spin-polarised): 74 s on 16 vCPUs (AMD EPYC)"}, {"method": "r²SCAN+D4", "program": "our DFT code", "values": {"volume": 14.48, "a": 10.139}, "magnetic_order": "antiferromagnetic", "vCPU_hours": 1.8, "longest_run": "Our DFT code, r²SCAN+D4 single point with band energies (36 atoms, 245 k-points, bands at 23 k-points, spin-polarised): 81 s on 16 vCPUs (Intel Xeon)"}, {"method": "r²SCAN+rVV10", "program": "our DFT code", "values": {"volume": 14.4, "a": 10.122}, "magnetic_order": "antiferromagnetic", "vCPU_hours": 2.0, "longest_run": "Our DFT code, r²SCAN+rVV10 single point with band energies (36 atoms, 245 k-points, bands at 66 k-points, spin-polarised): 94 s on 16 vCPUs (AMD EPYC)"}, {"method": "SCAN", "program": "VASP 6.6.1", "values": {"volume": 14.41, "a": 10.123}, "magnetic_order": "antiferromagnetic"}], "hybrid functionals": [{"method": "B3LYP", "program": "our DFT code", "values": {"volume": 14.9, "a": 10.238}, "magnetic_order": "antiferromagnetic, undecided", "vCPU_hours": 67, "longest_run": "Our DFT code, B3LYP relaxation (36 atoms, 16 k-points, spin-polarised, 5 steps): 34 min on 32 vCPUs (Intel Xeon)"}, {"method": "HSE06", "program": "our DFT code", "values": {"volume": 14.5, "a": 10.144}, "magnetic_order": "ferrimagnetic, undecided", "vCPU_hours": 85, "longest_run": "Our DFT code, HSE06 single point (36 atoms, 16 k-points, spin-polarised): 44 min on 32 vCPUs (Intel Xeon)"}, {"method": "HSE06+D3", "program": "our DFT code", "values": {"volume": 14.26, "a": 10.088}, "magnetic_order": "ferrimagnetic, undecided", "vCPU_hours": 89, "longest_run": "Our DFT code, HSE06+D3 single point (36 atoms, 16 k-points, spin-polarised): 36 min on 32 vCPUs (Intel Xeon)"}, {"method": "HSEsol", "program": "our DFT code", "values": {"volume": 14.18, "a": 10.07}, "magnetic_order": "ferrimagnetic, undecided", "vCPU_hours": 120, "longest_run": "Our DFT code, HSEsol relaxation (36 atoms, 16 k-points, spin-polarised, 8 steps): 98 min on 32 vCPUs (Intel Xeon)"}, {"method": "PBE0", "program": "our DFT code", "values": {"volume": 14.5, "a": 10.145}, "magnetic_order": "antiferromagnetic, undecided", "vCPU_hours": 93, "longest_run": "Our DFT code, PBE0 relaxation (36 atoms, 16 k-points, spin-polarised, 5 steps): 41 min on 32 vCPUs (Intel Xeon)"}, {"method": "r²SCAN0", "program": "our DFT code", "values": {"volume": 14.31, "a": 10.099}, "magnetic_order": "antiferromagnetic, undecided", "vCPU_hours": 57, "longest_run": "Our DFT code, r²SCAN0 relaxation (36 atoms, 16 k-points, spin-polarised, 5 steps): 32 min on 32 vCPUs (Intel Xeon)"}, {"method": "r²SCANh", "program": "our DFT code", "values": {"volume": 14.46, "a": 10.136}, "magnetic_order": "ferrimagnetic, undecided", "vCPU_hours": 62, "longest_run": "Our DFT code, r²SCANh single point (36 atoms, 16 k-points, spin-polarised): 32 min on 32 vCPUs (Intel Xeon)"}]}, "without_a_value": [{"methods": ["OFR2 in VASP"], "why": "Our set-up doesn't run it."}], "notes_on_the_results": {"notes_on_several_methods": [{"methods": ["HSE06", "HSE06+D3", "HSEsol", "r²SCANh"], "note": "Its ground state is ferrimagnetic by opposed spins, unequal in size or number, on sites that are all alike in the starting structure."}]}}